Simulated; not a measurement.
{"material": "C2/c Y₂SiO₅(11-1) on Fm-3m Rh(111)", "what": "A dielectric film's permittivity, and the inverse capacitance of its ideal interface, calculated in r²SCAN+rVV10", "check_against_measurements": "The interface capacitance from this method failed its check against measurements, so it is only an ideal, abrupt interface's and shouldn't be taken for a real device's. On six measured capacitors it did worse than guessing, being about 60 m²/F too low for two of amorphous Al₂O₃, for which sapphire stood in, and from 7 too low to 9 too high for the others. The permittivities were far better than guessing, but also missed the bars that were set beforehand: the static one through a few crystals with soft modes, and the electronic one narrowly.", "cell": {"method": "Both lattices are from r²SCAN+rVV10 in VASP, and the electrode is strained to fit the film. This is the pair's smallest fit, whose faces needn't be those that would grow. The learned potential PET-MAD, with D3's dispersion, relaxed 32 placings and chose the endings and how the two lie. r²SCAN+rVV10 in our DFT code then relaxed the stack to 0.01 eV/Å, within any symmetry that it nearly had, and with the electrode's last 3 Å held where that potential left it. The DFT runs have no spin. It wasn't searched for unstable modes, and nothing tests whether the two would react.", "film": {"bulk_lattice_lengths_A": [14.412, 6.704, 10.377], "atoms": 128, "thickness_between_outer_atoms_A": 21.7, "plane_at_the_interface_before_relaxing": "1 Y and 2 O"}, "electrode": {"bulk_lattice_lengths_A": [3.795, 3.795, 3.795], "atoms": 60, "thickness_between_outer_atoms_A": 8.8, "plane_at_the_interface_before_relaxing": "12 Rh", "strain_in_the_plane": "+2.8% and −1.3%"}, "shortest_distance_across": "2.02 Å, from the electrode's Rh to the film's O"}, "definitions": "The permittivity is along the film's normal. For a film of thickness t, 1/C per area is t/(ε ε₀) plus this one interface's inverse capacitance, and a capacitor's other interface adds its own. t counts from where the film would begin if all its atoms had the density of its middle, and each Å by which that plane is moved into the film adds 11.29/ε m²/F. A negative value only means that the film acts thinner than t. The added oxide thickness is the same quantity in Å of SiO₂. The electrode's imperfect screening is included. A small part of that, the Fermi level's rise within its bands, was worked out from its levels outside the program. Here t counts from 1.50 Å above the electrode's highest atom. Our DFT code's own output counts t from the input's dielectric_boundary, midway between the two sides, and lacks that small part, so it prints another value.", "with_relaxed_ions": {"method": "r²SCAN+rVV10, on 4×3 k-points with 0.15 eV of Gaussian smearing. A charged sheet over the film draws in 3×10¹² electrons per cm², and the values come from a straight line through the potential's change in the film. The ions relax in its field, at 0 K, with the film free along its normal and in shear but clamped in its plane. Constant forces cancel those that the first relaxation left.", "program": "Our DFT code (PAW, 500 eV)", "known_error": "The permittivity was a median of 4% from measurements at room temperature, on 39 crystals, but four of the five measured above 30 came out 18 to 110% too high. The inverse capacitance failed its check, and in trials on about 40 stacks a thicker film, a tighter relaxation or an electrode's finer k-mesh moved it by up to 0.8 m²/F, but for one that then fell into another structure.", "warnings": ["Some of these results are doubtful; see the notes after them."], "errors_from_the_lines_bend_and_any_leak_alone": {"permittivity": 0.2, "inverse_capacitance_m2_per_F": 0.2}, "static_permittivity": 11.5, "inverse_interface_capacitance_m2_per_F": -0.2, "added_oxide_thickness_A": -0.1, "notes_on_the_results": {"warnings": ["The gate stack's results may be inaccurate because the permittivity varies by 1.4% near the middle of the film. Use a thicker film of one material."]}}, "with_frozen_ions": {"method": "r²SCAN+rVV10, on 4×3 k-points with 0.15 eV of Gaussian smearing. A charged sheet over the film draws in 3×10¹² electrons per cm², and the values come from a straight line through the potential's change in the film. The ions are frozen.", "program": "Our DFT code (PAW, 500 eV)", "known_error": "The permittivity was 5% too high on average, against 36 measured crystals. This inverse capacitance wasn't compared with measurements. A k-mesh twice as fine moved it by up to 0.3 m²/F on ten electrodes. VASP repeated it within 0.5 on five of the six stacks that had a value in both codes.", "errors_from_the_lines_bend_and_any_leak_alone": {"permittivity": 0.005, "inverse_capacitance_m2_per_F": 0.06}, "electronic_permittivity": 3.34, "inverse_interface_capacitance_m2_per_F": 0.7, "added_oxide_thickness_A": 0.2}, "bulk_crystal": {"method": "The dielectric response of the film's bulk crystal in r²SCAN+rVV10, along the film's normal, at 0 K and in a fixed cell", "program": "our DFT code", "known_error": "Against measurements, the electronic value was 5% too high on average (41 crystals). The static one was a median of 5% off (43), but up to 60% too high where a mode is soft, and over three times too high in rutile.", "warnings": ["Some of these results are doubtful; see the notes after them."], "pressure_at_this_lattice_GPa": -0.3, "static_permittivity": 11.3, "electronic_permittivity": 3.33, "notes_on_the_results": {"warnings": ["The static dielectric tensor may be off by 0.1% because a polar mode is soft. Rerun with .accuracy('high') and without any SCF tolerance, then compare the two tensors."]}}, "structure": {"about": "As relaxed above. The first 128 atoms are the film's.", "cell_in_the_plane_A": [[7.948, 0.0], [-0.104, 9.545]], "symbols": "O O Y O O Y O Si O Y Y O O O Si O O Si O O O Y Y O Si O Y O O Y O O O O Y O O Y O Si O Y Y O O O Si O O Si O O O Y Y O Si O Y O O Y O O O O Y O O Y O Si O Y Y O O O Si O O Si O O O Y Y O Si O Y O O Y O O O O Y O O Y O Si O Y Y O O O Si O O Si O O O Y Y O Si O Y O O Y O O Rh Rh Rh Rh Rh Rh Rh Rh Rh Rh Rh Rh Rh Rh Rh Rh Rh Rh Rh Rh Rh Rh Rh Rh Rh Rh Rh Rh Rh Rh Rh Rh Rh Rh Rh Rh Rh Rh Rh Rh Rh Rh Rh Rh Rh Rh Rh Rh Rh Rh Rh Rh Rh Rh Rh Rh Rh Rh Rh Rh", "positions_A": "3.48 8.55 38.37; 0.85 3.56 38.22; 4.01 6.50 38.05; 0.10 1.00 37.27; 2.56 1.42 37.62; 1.35 8.73 37.51; 5.44 4.85 37.59; 1.18 2.23 37.37; 2.11 6.45 37.17; 4.33 0.44 36.80; 0.39 5.11 36.74; 7.46 7.42 36.77; 4.80 7.37 36.24; 5.26 2.41 36.27; 5.25 4.04 36.20; 1.12 2.88 35.83; 2.48 8.88 35.67; 6.29 7.83 35.71; 6.04 9.42 35.45; 6.64 4.31 35.32; 3.92 4.57 35.39; 3.10 6.66 34.81; 7.17 1.89 34.94; 1.29 5.46 34.66; 2.23 -0.03 34.19; 6.51 7.16 34.25; 2.33 3.46 34.09; 0.66 0.24 34.04; 3.12 1.31 34.03; 7.42 5.29 33.40; 2.74 8.33 33.26; 0.35 3.22 33.18; 6.22 1.40 32.94; 3.69 5.82 32.78; 6.93 8.82 32.74; 3.42 3.29 32.07; 5.86 4.35 32.05; 4.24 1.16 32.02; 0.08 6.96 31.97; 4.30 4.64 31.82; 5.12 8.71 31.48; 7.30 2.69 31.30; 3.30 7.51 31.18; 2.57 0.12 30.86; 7.81 0.24 30.80; 0.26 4.72 30.58; 0.14 6.34 30.46; 3.98 5.22 30.32; 5.41 1.79 30.19; 1.27 0.61 30.05; 1.15 2.23 29.89; 1.58 6.74 29.77; 6.84 6.86 29.59; 6.01 9.02 29.30; 2.09 4.27 29.24; 4.16 7.82 29.04; 5.08 2.34 28.67; 1.23 -0.03 28.55; 5.16 5.84 28.45; 3.50 2.60 28.45; 5.92 3.70 28.40; 2.31 7.71 27.83; 5.71 1.14 27.76; 3.14 5.59 27.61; 1.08 3.79 27.34; 6.48 8.21 27.17; 1.89 1.66 27.14; 6.24 5.68 26.44; 0.74 6.74 26.50; 7.04 3.56 26.42; 2.92 9.37 26.41; 7.12 7.03 26.24; 0.09 1.57 25.87; 2.16 5.09 25.70; 6.23 0.35 25.63; 5.36 2.49 25.32; 2.66 2.64 25.23; 3.08 7.12 25.04; 2.96 8.74 24.91; 6.83 7.61 24.73; 0.31 4.18 24.56; 4.08 3.00 24.50; 3.98 4.63 24.34; 4.40 9.13 24.21; 1.71 9.26 24.04; 0.98 1.87 23.71; 4.91 6.68 23.67; 7.09 0.68 23.44; -0.04 4.73 23.05; 4.04 2.37 23.00; 0.04 8.23 22.88; 6.32 5.00 22.90; 0.80 6.08 22.74; 5.21 0.55 22.27; 0.55 3.54 22.10; 5.97 7.98 22.06; 3.85 6.19 21.79; 1.53 1.03 21.61; 4.71 4.07 21.61; 1.10 8.06 20.86; 3.59 9.11 20.93; 1.93 5.96 20.73; 5.60 2.17 20.76; 2.03 9.39 20.67; 3.00 4.01 20.23; 5.06 7.46 20.13; 1.24 2.69 20.06; 0.34 4.79 19.39; 5.56 5.13 19.81; 5.99 9.45 19.44; 5.90 1.52 19.30; 1.82 0.39 19.16; 3.15 6.80 19.01; 6.87 5.36 18.83; 6.91 6.99 18.72; 7.39 2.00 18.83; 4.74 1.95 18.24; 4.01 4.14 18.15; -0.13 8.94 18.09; 2.16 2.92 17.89; 3.04 7.20 17.41; 6.39 4.54 17.51; 2.96 0.84 17.24; 1.62 7.93 17.04; 4.15 8.33 17.04; 0.16 3.11 17.02; 3.25 5.72 16.75; 0.67 0.93 16.69; 1.81 6.56 6.00; 3.13 5.75 8.13; 1.81 4.94 10.29; 1.80 6.50 12.51; 3.13 5.65 14.68; 1.86 1.79 6.00; 3.19 0.97 8.13; 1.86 0.15 10.31; 1.82 1.73 12.45; 3.20 0.95 14.52; 0.51 4.17 6.00; 1.84 3.36 8.13; 0.51 2.55 10.29; 0.50 4.13 12.45; 1.84 3.30 14.56; 7.11 6.56 6.00; 0.49 5.75 8.13; 7.11 4.94 10.28; 7.08 6.49 12.47; 0.45 5.67 14.60; 0.46 8.95 6.00; 1.78 8.13 8.13; 0.46 7.32 10.30; 0.44 8.87 12.51; 1.72 8.05 14.74; 7.16 1.79 6.00; 0.54 0.97 8.13; 7.16 0.15 10.30; 7.16 1.69 12.46; 0.53 0.91 14.67; 5.81 4.17 6.00; 7.13 3.36 8.13; 5.81 2.55 10.28; 5.77 4.15 12.42; 7.08 3.30 14.49; 4.46 6.56 6.00; 5.78 5.75 8.13; 4.46 4.94 10.29; 4.44 6.53 12.54; 5.80 5.66 14.63; 5.76 8.95 6.00; 7.08 8.13 8.13; 5.76 7.32 10.31; 5.72 8.88 12.51; 7.04 8.05 14.61; 4.51 1.79 6.00; 5.84 0.97 8.13; 4.52 0.15 10.31; 4.51 1.75 12.42; 5.80 0.95 14.60; 3.16 4.17 6.00; 4.49 3.36 8.13; 3.17 2.54 10.28; 3.15 4.14 12.45; 4.47 3.29 14.58; 3.11 8.95 6.00; 4.43 8.13 8.13; 3.11 7.31 10.32; 3.08 8.85 12.52; 4.42 8.15 14.81"}, "run_times": ["structure search with the learned potential PET-MAD and D3 (188 atoms): 439 s on 16 vCPUs (AMD EPYC).", "r²SCAN+rVV10 relaxation of the stack in our DFT code (188 atoms): 765 s on 32 vCPUs (AMD EPYC).", "r²SCAN+rVV10 gating of the stack with frozen ions in our DFT code (188 atoms): 836 s on 32 vCPUs (AMD EPYC).", "r²SCAN+rVV10 gating of the stack with relaxed ions in our DFT code (188 atoms): 3,384 s on 60 vCPUs (Intel Xeon).", "r²SCAN+rVV10 dielectric response of the bulk crystal in our DFT code (32 atoms): 361 s on 16 vCPUs (AMD EPYC)."]}